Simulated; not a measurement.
{"formula": "CaCu2Ge", "space_group": "P6_3/mmc", "property": "electric field gradients and quadrupole couplings", "method": {"name": "r²SCAN", "program": "dft", "known_error": "In our tests on 74 crystals, 83 quadrupole couplings of various elements lay typically 10% from the measured ones, and within 25% four times in five, though small ones can be far off."}, "notes": ["The gradients are for atoms at rest. Vzz is the tensor's principal value of largest size. A coupling is the size of eQVzz/h, for the isotope's tabulated quadrupole moment Q (Stone, IAEA, INDC(NDS)-0833, 2021)."], "caution": "Some of these results are doubtful; see the notes after them.", "values": {"sites": {"Ca": {"Vzz_1e21_V_per_m2": -1.74, "asymmetry": 0.0, "isotope": "43Ca", "quadrupole_coupling_size_MHz": 1.72, "highest_NQR_line_MHz": 0.368}, "Cu": {"Vzz_1e21_V_per_m2": 4.9, "asymmetry": 0.0, "Vzz_axis": "along c", "isotope": "63Cu", "quadrupole_coupling_size_MHz": 26.0, "highest_NQR_line_MHz": 13.0}, "Ge": {"Vzz_1e21_V_per_m2": 4.32, "asymmetry": 0.0, "isotope": "73Ge", "quadrupole_coupling_size_MHz": 20.5, "highest_NQR_line_MHz": 3.42}}}, "structure": {"cell": {"a": 4.151, "c": 9.857}, "sites": [["Ca", "2c", "1/3", "2/3", 0.25], ["Cu", "4f", "1/3", "2/3", 0.5469], ["Ge", "2a", 0, 0, 0]], "relaxed_in": "r²SCAN", "starting_structure": "a calculated one from the Alexandria database"}, "ground_state": {"method": "r²SCAN", "program": "dft", "energy_above_hull_meV_per_atom": 82, "magnetic_order": "none"}, "notes_on_the_results": {"notes": ["By Löwdin's projections, Cu's d orbitals hold 9.75 electrons, and dxy + dx²−y² − (dxz + dyz)/2 − dz² is −0.05, with z along the axis of Vzz. These counts move charge from anions to cations, so they compare only between sites with like neighbours, and to about 0.03 electron. A positive imbalance makes Vzz more positive, but uneven p orbitals, which aren't counted, often outweigh it.", "At Ca and Ge, a coarser mesh of k-points may change the gradient by up to a quarter, or by 0.04 × 10²¹ V/m² where it is small."]}, "run_times": {"this_property": ["r²SCAN single point with electric field gradients (8 atoms, 3,600 k-points): 11 s on 16 vCPUs (AMD EPYC).", "r²SCAN single point with electric field gradients (8 atoms, 1,575 k-points): 19 s on 4 vCPUs (AMD EPYC).", "r²SCAN single point (8 atoms, 720 k-points): 29 s on 4 vCPUs (Intel Xeon).", "Together these used 6.1 vCPU-minutes."]}}